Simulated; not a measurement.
{"material": "P6₃/mmc AuSn(10-11) on I4/mmm WSi₂(001)", "family": "joints between two conductors", "design": {"substrate": "WSi2", "film": "AuSn", "fit": 1}, "method": "One abrupt interface between two stoichiometric slabs in vacuum, at 0 K, with the film strained to the substrate. Indices are on the axes of each space group's standard setting. Each crystal was relaxed beforehand in r²SCAN+rVV10 in VASP. The learned potential PET-MAD ranked its faces and endings, and with D3 chose the arrangement, and but for magnetic metals and some other magnets set the film's thinning and inner displacements and each slab's far face, which DFT holds as they are. r²SCAN+rVV10 in our DFT code (PAW, 480 eV, dipole correction) relaxed up to 6 Å on each side of the interface, and the same atoms of each slab alone, for up to three pairs of endings. The values are those of the pair with the highest work of separation less the cost of its two cuts, which is the potential's less what the bare slabs gain in DFT.", "check_against_measurements": {"summary": "The works were compared with published values for 30 pairs. The 6 pairs of solid elements, whose values rest on estimated surface energies, were 0.27 J/m² off (root mean square), but the 24 of a metal on a carbide, nitride or boride, mostly measured as liquid drops and then raised by 28% (the median by which the solid metals' calculated surface energies exceed their liquids' measured surface tensions), were 1.3 J/m² too high on average, and their differences hardly beat predicting none (1.15 against 1.26 J/m²). The work functions of 41 faces, nearly all of elements, were 0.31 eV off, and 0.11 eV too low on average. Works between other compounds, and the distance, are unchecked. About a fifth of the library was added after this comparison: most of its magnets, ordered alloys and semimetals, every crystal of over 24 atoms, and those with Pr, Nd or a noble gas.", "properties": {"work of separation": {"bar": "missed, with an error in a change of 1.18 J/m², against a bar of 0.45 and 1.44 for predicting no change", "least_change_taken_as_resolved": "1.45 J/m²"}, "contact potential": {"bar": "missed, with an error in a change of 0.41 eV, against a bar of 0.30 and 0.82 for predicting no change", "least_change_taken_as_resolved": "0.45 eV"}}}, "warnings": ["Nothing tests how far the two crystals would react in time, or whether this interface could be grown. Other faces, endings or oxygen contents can give very different values."], "substrate": {"formula": "WSi2", "space_group": "I4/mmm", "lattice_lengths_A": [3.204, 3.204, 7.795], "face": "(001)", "cells_in_the_ending": 1, "outer_planes_before_relaxing": "Si, W at 1.3 Å, Si at 2.6 Å", "on_the_relaxed_bare_face": "each element's outermost atom lies at a depth of 0.0 Å for Si and 1.2 Å for W", "bare_work_function_eV": 4.62}, "film": {"formula": "AuSn", "space_group": "P6_3/mmc", "lattice_lengths_A": [4.334, 4.334, 5.586], "face": "(10-11)", "cells_in_the_ending": 1, "outer_planes_before_relaxing": "Au, AuSn at 1.4 Å, Sn at 1.8 Å", "on_the_relaxed_bare_face": "each element's outermost atom lies at a depth of 0.0 Å for Au and 0.5 Å for Sn", "note": "The lattice lengths are the unstrained crystal's, and the bare levels the strained film's.", "bare_work_function_eV": 4.64}, "fit": "1 cell of AuSn(10-11) on 3 of WSi₂(001), with [1-210] along [110], in 30.8 Å² and 43 atoms; the film is strained by +4.5% and +1.0% in the plane and −3.2% along its normal", "values": {"work_of_separation_J_per_m2": 2.15, "shortest_distance_across_A": 2.51, "contact_potential_eV": 0.02}, "standard_errors": {"contact_potential_eV": 0.15, "shortest_distance_across_A": 0.02}, "definitions": {"work_of_separation_J_per_m2": "The energy to part the interface into two relaxed slabs, with the film still strained.", "shortest_distance_across_A": "The shortest distance between an atom of the substrate and one of the film.", "contact_potential_eV": "The film's work function less the substrate's, on the bare faces that join.", "standard_errors": "Rough allowances for tied endings, a field in a slab, charge in r²SCAN's bands or a semimetal's gap on the k-mesh. They aren't statistical, and leave out the method's own error."}, "search": ["the learned potential PET-MAD, with D3's dispersion, relaxed 32 placings of 2 pairs of endings, and has a work of separation of 2.14 J/m² for this one", "WSi₂ ends, before relaxing and in one cell of its face, in Si, W at 1.3 Å, Si at 2.6 Å", "AuSn ends, before relaxing and in one cell of its face, in Au, AuSn at 1.4 Å, Sn at 1.8 Å"], "other_endings": ["in the same DFT with AuSn ending in AuSn, Sn at 0.5 Å, Au at 1.8 Å, which ranks 0.01 J/m² behind: contact potential −0.29 eV and work of separation 2.15 J/m², with a bare work function of 4.33 eV for AuSn and Au–Si nearest across (its joined cell's furthest atom, of Sn, moved 0.38 Å; less sure, for a rearranged bare slab)", "another pair of endings ties with the first, in this ranking or in the potential's alone, so its values could have come first"], "bonding": "shortest distance across 2.51 Å (Au–Si, the film's atom first); contacts within 1.17 times their covalent radii and 0.7 Å of both atoms' shortest: Au–Si 9.7 per nm² at 2.51–2.53 Å, Sn–Si 3.2 per nm² at 2.85 Å, Au–W 3.2 per nm² at 2.97 Å", "structure": {"cell_A": [[3.204, 3.204, 0.0], [-6.407, 3.204, 0.0], [0.0, 0.0, 35.84]], "symbols": "Si W Si Si W Si Si W Si Si W Si Si W Si Si W Si Si W Si Si W Si Si W Si Sn Au Sn Au Sn Au Sn Au Sn Au Sn Au Sn Au Sn Au", "substrate_atoms": 27, "positions_from_the_learned_potential_A": [[-1.6, 4.8, 6.79], [-3.2, 3.2, 8.07], [-1.6, 4.8, 9.32], [-3.2, 3.2, 10.63], [-1.6, 4.81, 11.92], [-3.2, 3.2, 13.21], [-1.61, 4.81, 14.53], [-3.21, 3.2, 15.77], [-1.6, 4.79, 17.15], [-4.8, 4.8, 6.79], [-6.4, 3.2, 8.07], [-4.8, 4.8, 9.32], [-3.2, 6.41, 10.63], [1.6, 1.6, 11.92], [-6.4, 3.2, 13.21], [-4.8, 4.8, 14.5], [0.0, 0.0, 15.78], [-4.8, 4.77, 17.02], [-1.6, 1.6, 6.79], [0.0, 3.2, 8.07], [-1.6, 1.6, 9.32], [0.0, 3.2, 10.63], [-1.6, 1.6, 11.92], [-0.0, 3.21, 13.21], [-1.59, 1.6, 14.5], [0.0, 3.21, 15.75], [-1.6, 1.65, 17.04], [-4.12, 3.9, 29.05], [-1.22, 4.19, 28.82], [-1.72, 1.49, 28.78], [-3.1, 6.08, 27.49], [-1.29, 4.27, 26.05], [-1.6, 1.37, 25.92], [1.3, 1.68, 25.79], [-3.3, 3.07, 24.4], [-1.42, 1.25, 23.13], [1.5, 1.57, 22.92], [-2.09, 5.11, 22.64], [-0.24, 3.29, 21.55], [-5.04, 4.35, 20.18], [-1.7, 4.81, 19.63], [-2.16, 2.06, 19.86], [2.46, 3.15, 18.71]], "relaxed_positions_A": [[-1.6, 4.8, 6.79], [-3.2, 3.2, 8.07], [-1.6, 4.8, 9.32], [-3.2, 3.2, 10.63], [-1.6, 4.81, 11.92], [-3.21, 3.2, 13.23], [-1.62, 4.81, 14.54], [-3.22, 3.19, 15.81], [-1.63, 4.77, 17.18], [-4.8, 4.8, 6.79], [-6.4, 3.2, 8.07], [-4.8, 4.8, 9.32], [-3.2, 6.41, 10.63], [1.6, 1.6, 11.92], [-6.41, 3.2, 13.22], [-4.81, 4.8, 14.53], [-0.0, -0.0, 15.8], [-4.83, 4.78, 17.07], [-1.6, 1.6, 6.79], [0.0, 3.2, 8.07], [-1.6, 1.6, 9.32], [0.0, 3.2, 10.63], [-1.6, 1.6, 11.92], [-0.0, 3.21, 13.22], [-1.6, 1.61, 14.52], [-0.0, 3.22, 15.78], [-1.59, 1.67, 17.08], [-4.05, 3.88, 29.04], [-1.15, 4.18, 28.81], [-1.65, 1.48, 28.77], [-3.03, 6.06, 27.48], [-1.23, 4.26, 26.04], [-1.53, 1.36, 25.91], [1.37, 1.66, 25.78], [-3.23, 3.06, 24.39], [-1.37, 1.19, 23.12], [1.51, 1.52, 22.92], [-2.05, 5.07, 22.66], [-0.2, 3.24, 21.5], [-4.87, 4.36, 20.15], [-1.75, 4.78, 19.69], [-2.18, 2.04, 19.84], [2.58, 3.22, 18.7]], "largest_force_eV_per_A": 0.049}, "run_times": ["structure search with the learned potential PET-MAD and D3 (43 atoms): 114 s on 16 vCPUs (Intel Xeon).", "r²SCAN+rVV10 relaxation of a slab in our DFT code, 5 runs (16 to 43 atoms): 59 to 138 s each on 16 vCPUs (AMD EPYC, Intel Xeon).", "r²SCAN+rVV10 single point of a slab in our DFT code, 5 runs (16 to 43 atoms): 23 to 89 s each on 16 vCPUs (AMD EPYC, Intel Xeon)."]}